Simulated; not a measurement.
{"material": "amorphous SiO₂/largely crystalline HfO₂ with an oxide layer of 75% Al and 25% Nb", "family": "dipole layers between amorphous silica and largely crystalline hafnia", "design": {"dopant": "Nb", "codopant": "Al", "share": 75}, "added_cations_1e14_per_cm2": {"Al": 5.44, "Nb": 1.81}, "method": "Learned potentials made this structure. NEP89 quenched the two films, and PET-MAD relaxed them, and then, with every mass set to 25 u, melted the middle of the stack at 5000 K, held it at 3200 K for 4.5 ps, cooled it to 1400 K in 9 ps and then to 100 K, and relaxed it. r²SCAN at 500 eV (PAW, Γ point, dipole correction) then relaxed it for up to 12 steps, towards 0.12 eV/Å. Atoms tagged 0 stayed where the potentials put them, and those tagged 2 moved as one body. The undoped stacks' and crystalline oxides' values were calculated beforehand in the DFT code, with the same PAW files. A threshold shift is the vacuum step of a blank, which is the same stack with a layer of HfO₂, less this stack's.", "check_against_measurements": "This method missed its check: for six elements, differences between mean shifts were 0.32 V off, where 0.25 was allowed and predicting no change gives 0.44. That supports a large change's direction, and not its size. The other quantities are unchecked. Measured with Al alone, in other stacks: +40 mV for each 10¹⁴/cm² (Suarez-Segovia et al., IEEE Electron Device Letters), and +0.12 V for 0.56 nm of its oxide (Zheng et al., IEEE Transactions on Electron Devices, 2022). No measured shift was compared for Nb.", "limits": "There is no silicon channel, gate metal or fixed charge, and the layer was put at the interface by hand. The potentials have no explicit long-range electrostatics. PET-MAD's energies favour large dipoles more than r²SCAN's do, so it probably exaggerates differences between layers. The slab's free faces can set its gap. The melt's height is fixed by an assumed volume for each oxide, which the added thickness mostly repeats.", "note": "This is one small glass. Its step scatters from glass to glass by 0.6 to 1.2 V, depending on the layer, so only the mean of many is a prediction. A state's shares are as the DFT code divides it among the atoms, and another division would give other shares.", "zero_of_the_shifts": "The blank only adds HfO₂ to HfO₂, which should shift nothing, yet its vacuum step lies 0.26 ± 0.05 V from that of the stack with no layer, for an unknown cause. So the zero of these shifts is unsure by about that much, and those from the blank were mostly more negative than the measured ones.", "threshold_shift_of_all_cells_V": {"mean": 0.291, "standard_error": 0.074, "cells": 128, "mean_from_the_stack_with_no_layer": 0.556}, "r2SCAN": {"vacuum_step_hafnia_less_silica_eV": -2.175, "slab_gap_eV": 2.985, "highest_filled_state_shares": {"O": 0.95, "Si": 0.02, "Hf": 0.02, "Al": 0.0, "Nb": 0.0}, "lowest_empty_state_shares": {"O": 0.33, "Si": 0.0, "Hf": 0.06, "Al": 0.0, "Nb": 0.61}, "threshold_shift_V": 0.557, "largest_force_left_eV_per_angstrom": 0.087, "dopants": {"Al": {"effective_coordination_number": 4.33, "oxygen_bond_angstrom": 1.828, "share_of_its_oxygens_on_Si": 0.23, "share_of_its_oxygens_on_Hf": 0.77}, "Nb": {"effective_coordination_number": 4.28, "oxygen_bond_angstrom": 1.887, "share_of_its_oxygens_on_Si": 0.22, "share_of_its_oxygens_on_Hf": 0.67}}, "Si_O_Si_bridges": 43, "oxygens_on_one_Si": 11, "O_O_bonds": 0}, "structure_from_the_learned_potentials": {"cell_angstrom": [10.5, 10.5, 29.0], "elements": "O O O O Si O Si O O O O O Si O O Si Si Si O Si Si O O O Si O Si O O Si O O O Si O O O O O Si Si O O Si O O O O O Si Si O O O O O O Si Si O Si O O O Si Si O O Si O O Si O O Hf Hf O O O O O O O O O Hf Hf O Hf O Hf Hf Hf Hf O O Hf O Hf O O O O O O O O Hf Hf O Hf Hf Hf O O O Hf O O O O O O Hf O Hf O O O O O O Hf Hf O O O Hf O O O O Hf Hf Al O Nb O Nb O Al O O O O Al Al O O O O Al Al O O O", "tags": "1011000011011110101110010000111011011111000100010111010000001110010100101121121211222112121112222122121112122222112222212112111112122121111222121111111111111111111111", "positions_angstrom": [[3.971, 8.561, 9.847], [8.443, 6.073, 7.934], [7.286, 9.43, 12.958], [5.256, 9.515, 11.933], [9.724, 2.888, 8.415], [2.887, 0.908, 8.12], [4.263, 3.494, 7.088], [10.034, 6.24, 5.924], [0.818, 9.13, 10.223], [2.585, 2.485, 12.885], [4.219, 4.968, 6.421], [10.3, 6.472, 10.238], [3.269, 1.874, 9.41], [5.022, 6.151, 10.51], [7.732, 2.22, 16.468], [7.697, 0.242, 5.945], [1.523, 2.952, 11.768], [8.454, 5.959, 6.301], [8.49, 0.579, 11.678], [1.078, 6.086, 11.188], [5.054, 5.244, 11.856], [3.634, 6.554, 8.282], [2.22, 6.694, 6.118], [0.099, 2.181, 11.949], [1.938, 1.7, 7.033], [7.77, 4.581, 5.71], [6.352, 8.117, 6.204], [4.83, 7.526, 6.06], [8.217, 3.25, 11.813], [6.899, 10.456, 11.596], [8.952, 5.407, 13.182], [3.028, 2.708, 6.332], [8.912, 8.757, 9.067], [9.159, 5.678, 9.372], [8.655, 2.882, 7.228], [9.218, 1.983, 9.654], [4.052, 6.008, 12.916], [6.518, 5.272, 12.561], [2.079, 2.497, 10.301], [9.134, 2.015, 11.285], [7.491, 9.409, 8.588], [9.236, 10.458, 5.501], [0.541, 7.594, 8.019], [1.207, 8.878, 11.79], [6.641, 9.567, 5.472], [3.904, 3.24, 8.68], [10.012, 4.357, 9.05], [6.839, 9.951, 10.003], [6.643, 8.289, 7.787], [3.801, 6.945, 9.801], [7.989, 4.842, 12.022], [2.696, 9.472, 11.925], [7.672, 0.173, 7.579], [0.989, 9.425, 15.835], [0.144, 10.117, 7.786], [0.609, 8.67, 5.618], [5.844, 3.1, 6.916], [0.024, 8.908, 8.867], [0.727, 7.261, 6.418], [7.322, 1.73, 5.393], [7.784, 0.675, 15.95], [1.149, 4.571, 11.753], [2.445, 6.384, 10.422], [1.306, 0.767, 5.861], [0.179, 10.134, 6.156], [3.976, 9.729, 10.966], [0.671, 2.4, 7.834], [8.024, 5.471, 10.506], [3.73, 6.478, 6.685], [7.495, 7.1, 5.659], [6.114, 1.272, 12.194], [7.357, 3.101, 6.299], [7.795, 9.335, 19.883], [0.225, 0.983, 17.646], [7.332, 7.204, 23.179], [1.126, 3.826, 19.47], [5.096, 5.219, 15.489], [8.48, 1.955, 23.607], [4.866, 1.861, 19.897], [8.806, 3.706, 21.794], [7.967, 3.952, 18.665], [6.351, 8.797, 17.906], [3.23, 5.451, 23.604], [0.833, 3.702, 21.601], [0.794, 8.954, 23.56], [9.004, 2.124, 18.178], [4.583, 2.2, 13.09], [8.482, 8.953, 23.607], [6.261, 3.429, 19.476], [6.081, 3.707, 21.594], [0.942, 0.397, 19.517], [0.803, 7.482, 16.102], [0.779, 7.155, 19.45], [7.333, 3.704, 23.18], [3.236, 8.958, 23.603], [6.04, 8.956, 23.548], [4.672, 8.957, 22.074], [5.383, 3.501, 17.689], [9.924, 8.955, 22.085], [3.235, 1.955, 23.603], [0.032, 9.038, 19.848], [3.552, 3.704, 21.786], [2.146, 2.063, 19.753], [5.138, 0.746, 17.572], [2.476, 10.481, 18.325], [3.556, 7.205, 21.794], [4.676, 3.706, 11.745], [4.672, 1.956, 22.074], [7.336, 0.203, 23.18], [0.791, 1.956, 23.562], [9.923, 1.956, 22.086], [2.085, 3.703, 23.184], [6.029, 0.055, 19.308], [8.974, 0.464, 14.897], [8.805, 7.208, 21.789], [6.035, 5.455, 23.551], [2.085, 7.204, 23.185], [6.082, 7.203, 21.592], [0.834, 7.207, 21.6], [4.991, 5.251, 19.89], [3.555, 0.207, 21.787], [4.392, 6.665, 17.892], [10.104, 5.518, 19.775], [2.09, 0.204, 23.186], [4.335, 0.362, 14.125], [5.645, 7.256, 19.227], [8.309, 10.406, 17.352], [10.32, 3.723, 17.906], [4.854, 8.99, 19.979], [0.788, 5.459, 23.552], [7.542, 6.717, 18.648], [8.478, 5.457, 23.604], [4.669, 5.454, 22.076], [3.545, 1.943, 18.225], [6.039, 1.957, 23.547], [2.999, 1.366, 16.291], [2.187, 5.61, 19.762], [9.028, 5.392, 17.717], [2.784, 3.853, 18.124], [8.808, 0.204, 21.794], [0.834, 0.204, 21.605], [6.083, 0.204, 21.594], [9.138, 9.414, 13.766], [9.919, 5.458, 22.08], [5.603, 9.642, 13.786], [5.184, 8.129, 14.574], [4.197, 6.58, 14.69], [9.202, 7.73, 14.84], [8.2, 8.64, 18.29], [9.754, 7.454, 17.832], [8.871, 5.914, 14.828], [5.339, 2.611, 15.012], [7.724, 5.036, 16.026], [7.366, 1.637, 19.36], [2.421, 6.821, 15.15], [6.168, 3.889, 16.075], [4.786, 0.976, 15.759], [0.229, 9.688, 12.741], [10.083, 1.976, 19.96], [6.417, 0.043, 15.359], [1.044, 7.317, 12.274], [1.635, 0.261, 16.709], [3.58, 5.341, 18.659], [10.192, 5.684, 16.002], [1.769, 7.322, 17.792], [4.022, 0.773, 10.386]]}, "structure_after_r2SCAN": {"cell_angstrom": [10.5, 10.5, 29.0], "elements": "O O O O Si O Si O O O O O Si O O Si Si Si O Si Si O O O Si O Si O O Si O O O Si O O O O O Si Si O O Si O O O O O Si Si O O O O O O Si Si O Si O O O Si Si O O Si O O Si O O Hf Hf O O O O O O O O O Hf Hf O Hf O Hf Hf Hf Hf O O Hf O Hf O O O O O O O O Hf Hf O Hf Hf Hf O O O Hf O O O O O O Hf O Hf O O O O O O Hf Hf O O O Hf O O O O Hf Hf Al O Nb O Nb O Al O O O O Al Al O O O O Al Al O O O", "tags": "1011000011011110101110010000111011011111000100010111010000001110010100101121121211222112121112222122121112122222112222212112111112122121111222121111111111111111111111", "positions_angstrom": [[3.902, 8.729, 9.729], [8.443, 6.073, 7.934], [7.187, 9.631, 12.993], [5.218, 9.603, 11.862], [9.724, 2.888, 8.415], [2.887, 0.908, 8.12], [4.263, 3.494, 7.088], [10.034, 6.24, 5.924], [0.844, 9.184, 10.19], [2.474, 2.603, 12.775], [4.219, 4.968, 6.421], [10.237, 6.526, 10.204], [3.182, 1.932, 9.394], [5.0, 6.414, 10.517], [7.239, 2.732, 16.146], [7.697, 0.242, 5.945], [1.422, 3.082, 11.678], [8.454, 5.959, 6.301], [8.473, 0.645, 11.727], [1.019, 6.215, 11.162], [4.96, 5.472, 11.835], [3.634, 6.554, 8.282], [2.22, 6.694, 6.118], [0.004, 2.333, 11.924], [1.938, 1.7, 7.033], [7.77, 4.581, 5.71], [6.352, 8.117, 6.204], [4.83, 7.526, 6.06], [8.107, 3.312, 11.794], [6.829, 10.519, 11.56], [8.901, 5.564, 13.008], [3.028, 2.708, 6.332], [8.911, 8.765, 9.076], [9.14, 5.676, 9.352], [8.655, 2.882, 7.228], [9.161, 2.005, 9.648], [3.98, 6.278, 12.879], [6.433, 5.353, 12.518], [1.961, 2.592, 10.213], [9.055, 2.106, 11.268], [7.491, 9.409, 8.588], [9.236, 10.458, 5.501], [0.541, 7.594, 8.019], [1.164, 8.961, 11.768], [6.641, 9.567, 5.472], [3.904, 3.24, 8.68], [10.012, 4.357, 9.05], [6.854, 9.986, 9.989], [6.643, 8.289, 7.787], [3.749, 7.103, 9.757], [7.893, 4.915, 11.941], [2.696, 9.422, 11.933], [7.672, 0.173, 7.579], [0.397, 9.956, 15.415], [0.144, 10.117, 7.786], [0.609, 8.67, 5.618], [5.844, 3.1, 6.916], [0.024, 8.908, 8.867], [0.727, 7.261, 6.418], [7.322, 1.73, 5.393], [7.42, 1.161, 15.678], [1.116, 4.698, 11.691], [2.39, 6.594, 10.425], [1.306, 0.767, 5.861], [0.179, 10.134, 6.156], [3.907, 9.802, 10.94], [0.671, 2.4, 7.834], [7.944, 5.476, 10.415], [3.73, 6.478, 6.685], [7.495, 7.1, 5.659], [6.064, 1.397, 12.001], [7.357, 3.101, 6.299], [7.261, 9.804, 19.663], [-0.217, 1.553, 17.276], [6.807, 7.763, 22.801], [0.677, 4.383, 19.102], [4.801, 5.481, 15.377], [7.954, 2.514, 23.229], [4.355, 2.389, 19.539], [8.281, 4.265, 21.416], [7.459, 4.486, 18.304], [5.961, 9.358, 17.584], [2.704, 6.01, 23.226], [0.307, 4.261, 21.223], [0.268, 9.513, 23.182], [8.532, 2.666, 17.883], [4.454, 2.329, 12.772], [7.956, 9.512, 23.229], [5.759, 3.95, 19.124], [5.555, 4.266, 21.216], [0.481, 0.943, 19.128], [0.474, 7.954, 15.752], [0.286, 7.729, 19.085], [6.807, 4.264, 22.802], [2.71, 9.517, 23.225], [5.514, 9.515, 23.17], [4.146, 9.516, 21.696], [4.91, 3.83, 17.353], [9.398, 9.514, 21.707], [2.709, 2.514, 23.225], [-0.569, 9.606, 19.451], [3.026, 4.264, 21.408], [1.673, 2.607, 19.337], [4.657, 1.185, 17.253], [1.965, 10.954, 17.942], [3.03, 7.764, 21.416], [4.497, 3.966, 11.61], [4.146, 2.516, 21.695], [6.81, 0.762, 22.802], [0.265, 2.515, 23.184], [9.398, 2.515, 21.708], [1.56, 4.262, 22.806], [5.558, 0.582, 18.98], [8.65, 1.04, 14.68], [8.279, 7.767, 21.411], [5.509, 6.014, 23.173], [1.56, 7.764, 22.806], [5.556, 7.762, 21.214], [0.308, 7.766, 21.222], [4.488, 5.813, 19.482], [3.029, 0.766, 21.409], [3.952, 7.198, 17.432], [9.633, 6.06, 19.434], [1.564, 0.763, 22.807], [4.096, 0.532, 13.877], [5.176, 7.82, 18.81], [7.913, 10.984, 17.145], [9.848, 4.239, 17.6], [4.348, 9.522, 19.598], [0.262, 6.018, 23.174], [7.086, 7.266, 18.323], [7.952, 6.016, 23.225], [4.143, 6.013, 21.698], [3.092, 2.494, 17.804], [5.514, 2.516, 23.169], [2.571, 1.793, 15.91], [1.706, 6.18, 19.352], [8.575, 5.921, 17.399], [2.331, 4.417, 17.733], [8.282, 0.764, 21.416], [0.308, 0.763, 21.226], [5.557, 0.763, 21.216], [9.123, 9.93, 13.656], [9.394, 6.017, 21.701], [5.47, 9.858, 13.725], [5.041, 8.378, 14.568], [3.962, 6.903, 14.646], [9.038, 8.097, 14.508], [7.801, 9.181, 18.069], [9.301, 7.974, 17.517], [8.677, 6.29, 14.546], [5.024, 2.883, 14.685], [7.456, 5.46, 15.693], [6.878, 2.182, 19.05], [2.146, 7.27, 14.952], [5.894, 4.119, 15.772], [4.376, 1.303, 15.457], [0.241, 9.91, 12.626], [9.596, 2.498, 19.61], [6.106, 0.404, 15.18], [0.903, 7.424, 12.264], [1.143, 0.758, 16.322], [3.096, 5.919, 18.251], [9.929, 6.164, 15.816], [1.348, 8.041, 17.504], [3.885, 0.896, 10.48]]}, "run_times": ["melt and quench of 2 cells with the learned potential PET-MAD, 64 runs (166 atoms): 2,433 to 7,485 s each on 4 vCPUs (AMD EPYC, Intel Xeon).", "r²SCAN relaxation, 128 runs (166 atoms): 93 to 1,123 s each on 16 vCPUs (AMD EPYC, Intel Xeon).", "HSE06 single point, 4 runs (166 atoms): 483 to 681 s each on 16 vCPUs (AMD EPYC)."]}